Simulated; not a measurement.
{"formula": "Cs3Ba2PaS6", "space_group": "C2/m", "property": "band gap", "method": {"name": "HSE06, without phonons or spin–orbit coupling, but for the values that name the coupling", "program": "dft", "known_error": "In our three tests on gaps that end in an empty f level, HSE06 without spin–orbit coupling lay 0 to 1.1 eV above the measured optical gap."}, "notes": ["HSE06's band edges were sought on its k-mesh, at points where the ground state's bands lie at or near their edges, and where its own levels pointed to a narrower gap. So a place that symmetry doesn't fix is usually taken from those bands, and is only rough.", "The change that spin–orbit coupling makes to the gap is from HSE06 made self-consistent with it.", "Coordinates of k are in the reciprocal axes of the conventional cell.", "The remaining notes are on the crystal's structure and ground state.", "Few compounds of Pa have been made, so a missing competing phase is likelier than usual."], "structure": {"cell": {"a": 7.703, "b": 13.277, "c": 8.327, "beta": 107.8}, "sites": [["Cs", "2a", 0, 0, 0], ["Cs", "4g", 0, 0.3246, 0], ["Ba", "4h", 0, 0.1657, 0.5], ["Pa", "2d", 0, 0.5, 0.5], ["S", "4i", 0.2793, 0, 0.6951], ["S", "8j", 0.2074, 0.356, 0.6906]], "relaxed_in": "r²SCAN+rVV10", "starting_structure": "a calculated one from the Alexandria database"}, "values": {"band_gap_eV": 3.37, "gap_type": "indirect, but nearly direct", "valence_top_at": "near k = (0.13, 1, 0.21)", "conduction_bottom_at": "zone-boundary point k = (0, 1, 0.5)", "least_direct_gap_eV": 3.38, "least_direct_gap_at": "zone-boundary point k = (0, 1, 0.5)", "band_gap_with_spin_orbit_eV": 3.27, "least_direct_gap_with_spin_orbit_eV": 3.28}, "ground_state": {"method": "r²SCAN+rVV10", "program": "dft", "energy_above_hull_meV_per_atom": 0, "band_gap_eV": 2.33, "band_gap_with_spin_orbit_eV": 2.21, "magnetic_order": "none"}, "notes_on_the_results": {"notes": ["At their nearest, the two edges' k-points lie 0.22 Å⁻¹ apart."]}, "run_times": {"this_property": ["HSE06 single point with band energies, 2 runs (12 atoms): 1.7 min (12 k-points, bands at 3 k-points) and 2.0 min (3×3×3 k-mesh, bands at 8 k-points) on 16 vCPUs.", "HSE06+SOC single point with band energies (12 atoms, 12 k-points, bands at 3 k-points): 4.9 min on 16 vCPUs (AMD EPYC).", "Together these used 2.3 vCPU-hours."]}}